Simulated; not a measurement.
{"formula": "CsMgH3", "space_group": "R-3m", "property": "point defect", "of": {"defect": "Al on Mg's site", "site": ["Mg", "3b", 0, 0, 0.5]}, "method": {"name": "HSE06 supercell at one k-point, with the atoms held where r²SCAN left them after a search in PBEsol, and corrected for its size", "program": "VASP 6.6.1, with our DFT code for the band gap and the permittivities, and pydefect 0.10.1 for the correction"}, "notes": ["Only the nearest neighbours are listed, so longer bonds may be left out.", "The remaining notes are on the crystal's structure and ground state.", "The measured crystal that matches it was made under high pressure, and may be only metastable at normal pressure.", "The gap in r²SCAN is typically 20 to 30% too narrow, by our tests."], "caution": "Some of these results are doubtful; see the notes after them.", "structure": {"cell": {"a": 6.232, "c": 22.249}, "sites": [["Cs", "3a", 0, 0, 0], ["Cs", "6c", 0, 0, 0.2132], ["Mg", "3b", 0, 0, 0.5], ["Mg", "6c", 0, 0, 0.3791], ["H", "9e", 0.5, 0, 0], ["H", "18h", 0.1362, 0.8638, 0.5591]], "relaxed_in": "r²SCAN", "starting_structure": "a measured one, of the deuterated compound, from the Crystallography Open Database"}, "values": {"host_band_gap_eV": 3.67, "stable_charges": [1, 0], "further_charges_may_be_stable": true, "transition_levels": [{"charges": "+1/0", "above_valence_band_eV": null, "below_conduction_band_eV": null}]}, "ground_state": {"method": "r²SCAN", "program": "our DFT code", "energy_above_hull_meV_per_atom": 0, "magnetic_order": "none"}, "notes_on_the_results": {"notes": ["Charges from +1 to −1 were calculated, in a supercell of 60 atoms whose images lie 10.3 Å apart. There, at one mean-value k-point, away from Γ, VASP relaxed eleven defect structures with PBEsol, and then, with r²SCAN, the best at each charge that the defect held. A relaxation stops, often at its first step in the second functional, once it is predicted to gain under 4 meV more in the first or 8 meV in the second, and that gain is counted. One that runs out of steps may have up to 50 meV left. The size correction (after Kumagai and Oba) uses a static permittivity of 7.9. Of two sites it is on the one that is lowest at a charge of +1, by 0.42 eV in PBEsol. Its other charges were started only there, and on another site its levels may differ.", "VASP then ran HSE06 on three of the defect's structures and on the perfect cell, with the atoms held. Those are the states that were stable in r²SCAN or might become so, and the hybrid hasn't tested any other charge. The valence-band top is the perfect cell's highest level, moved by r²SCAN's step from its k-point to the true top, and the gap of 3.7 eV is HSE06's by our DFT code.", "As the Fermi level rises through the gap, the defect's charge goes from +1 to 0. (+1/0) isn't settled: at a charge of 0, the study in r²SCAN, with self-interaction taken out, traps its electron, and the hybrid binds it less than that study does, and by under 0.6 eV if at all, on a structure from that study. It isn't known whether the defect can turn negative.", "Counting from the valence-band top, the study from r²SCAN's energies, in the same gap, has (+1/0) at 3.37 eV. That study's energy at a charge of 0 isn't plain r²SCAN's, whose self-interaction tends to spread a carrier. The trapped electron's energy is taken from its orbital, as calculated in the same structure without that carrier. Not all of that study's levels are settled.", "At a charge of +1, it has 6 H at 1.76 Å, where Mg had 6 H at 1.97 Å.", "With self-interaction taken out, the study in r²SCAN traps an electron 0.31 eV from the conduction-band bottom, at a charge of 0. Methods can differ by half an eV or more on such a carrier, even on one structure.", "These further numbers aren't settled. A state at a charge of 0 isn't counted, since a carrier is bound less than in r²SCAN with its self-interaction taken out. If it is counted, then by HSE06's own states, at +1 and 0, (+1/0) lies 0.07 eV inside the conduction band.", "No starting structure put a second electron into the first one's distortion, so a state with two may lie lower than any here, which would deepen its level or add one.", "HSE06 often makes so wide a gap too narrow, by a few tenths of an eV or, in the widest, by over 2 eV, so levels may lie further from one edge or both than is given, and one just inside the true gap may be missed.", "Another form of this crystal is 3 meV per atom lower, so this one may be unstable to a distortion that this supercell can't hold."], "on_the_method": {"known_error": "Twenty donors' levels were 0.13 eV from measured ones on average, but the eight deeper than 0.1 eV were 0.3 off and the worst 1.2."}}, "run_times": {"this_property": ["Our DFT code, r²SCAN single point (15 atoms, 49 k-points): 6 s on 4 vCPUs (Intel Xeon).", "Our DFT code, HSE06 single point with band energies (15 atoms, 25 k-points, bands at 2 k-points): 21 s on 16 vCPUs (AMD EPYC).", "Our DFT code, r²SCAN single point with band energies (15 atoms, 108 k-points, bands at 4 k-points): 10 s on 4 vCPUs (Intel Xeon).", "Our DFT code, r²SCAN DFPT Γ-point phonons, permittivity and Born charges with their ground state (15 atoms, 49 k-points, further k-points of its own for the field's response): 17 s on 16 vCPUs (AMD EPYC).", "pydefect, finite-size charge corrections, 15 runs: 2 to 4 s each on 4 vCPUs, summing to 42 s.", "Its runs, timed or not, include those on the perfect crystal, and the semilocal search for the defect's structures."]}}